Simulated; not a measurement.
{"formula": "CsGa(SeO4)2", "space_group": "C2/m", "property": "relaxed structure and formation energy", "method": {"name": "r²SCAN", "program": "dft", "known_error": "On oxides and halides in our tests, it missed measured formation enthalpies by 0.07 eV per atom and volumes by 1% on average. Its competing phases and elements may have used any of our builds. Put on one zero, their energies agreed within 0.13 meV per atom in nine of ten, but about one magnetic run in fifty ended in another state."}, "notes": ["A learned potential took the relaxation's first steps, and DFT finished it. No distortion of lower symmetry was looked for, except any that an order of spins or orbitals brings, so the crystal may be unstable against one.", "The hull is built from a list of measured and predicted phases of these elements, in the same method. Most of those were relaxed by a learned potential and then loosely by DFT, which in a few left the potential's cell as it was.", "A label such as O1 counts that element's sites, in the structure's order.", "The formation energy is relative to bcc Cs, α-Ga, trigonal Se and O₂ molecules.", "Our list of phases has no other structure of this formula, so none was compared.", "The gap in r²SCAN is typically 20 to 30% too narrow, by our tests."], "values": {"formation_energy_eV_per_atom": -1.238, "energy_above_hull_meV_per_atom": 0, "cohesive_energy_eV_per_atom": 3.85, "band_gap_eV": 3.79, "gap_is_direct": false, "least_direct_gap_eV": 3.87, "density_g_per_cm3": 4.15, "volume_Å3_per_atom": 16.3, "magnetic_order": "none", "dimensions_of_bonding": 3, "is_polar": false, "nearest_neighbours_Å": {"Se–O": 1.61, "Ga–O": 1.94, "Cs–O": 3.12}, "neighbours": {"Cs": "10 O (2 at 3.12, 4 at 3.26 and 4 at 3.30 Å)", "Ga": "6 O (2 at 1.94 and 4 at 1.98 Å) [GaO₆ octahedron, angles 87 to 93°]", "Se": "4 O (1 at 1.61, 1 at 1.65 and 2 at 1.66 Å) [SeO₄ tetrahedron, angles 106 to 117°]", "O1": "1 Se at 1.65 Å and 1 Ga at 1.94 Å (Se–O–Ga 137°)", "O2": "1 Se at 1.61 Å and 3 Cs (1 at 3.12 and 2 at 3.30 Å)", "O3": "1 Se at 1.66 Å, 1 Ga at 1.98 Å (Se–O–Ga 132°) and 1 Cs at 3.26 Å"}, "lowest_mixture_of_other_formulas": [{"formula": "Ga2(SeO4)3", "space_group": "R-3", "share_of_atoms": 0.472, "formation_energy_eV_per_atom": -1.039, "structure_is_by_analogy": true}, {"formula": "Cs2Se2O7", "space_group": "C2/c", "share_of_atoms": 0.458, "formation_energy_eV_per_atom": -1.216, "structure_is_by_analogy": true}, {"formula": "Ga2O3", "space_group": "C2/m", "share_of_atoms": 0.069, "formation_energy_eV_per_atom": -2.087, "structure_is_from": "the Materials Project"}], "energy_above_that_mixture_meV_per_atom": -46}, "structure": {"cell": {"a": 8.317, "b": 5.388, "c": 8.792, "beta": 96.78}, "sites": [["Cs", "2a", 0, 0, 0], ["Ga", "2c", 0, 0, 0.5], ["Se", "4i", 0.3781, 0, 0.6773], ["O", "4i", 0.2352, 0, 0.5307], ["O", "4i", 0.3187, 0, 0.8457], ["O", "8j", -0.0049, 0.2527, 0.6631]], "relaxed_in": "r²SCAN", "before_relaxation": {"source": "a calculated one from the Open Quantum Materials Database", "space_group": "C2/m", "cell": {"a": 8.226, "b": 5.408, "c": 8.535, "beta": 96.99}, "sites": [["Cs", "2a", 0, 0, 0], ["Ga", "2c", 0, 0, 0.5], ["Se", "4i", 0.3804, 0, 0.6844], ["O", "4i", 0.2391, 0, 0.5253], ["O", "4i", 0.3157, 0, 0.8586], ["O", "8j", 0.0018, 0.2506, 0.6724]]}}, "notes_on_the_results": {"notes": ["Through its 6 O, Ga shares corners with 6 Se. Through its 4 O, Se shares corners with 3 Ga. That count leaves out Cs.", "The relaxed crystal is itself among the listed phases, one from OQMD.", "No moments survive from a start with parallel spins.", "The band gap is indirect, from the zone-boundary point k = (1, 0, 0) to Γ. The least direct gap lies at Γ. Here k is in the reciprocal axes of the conventional cell."]}, "run_times": {"relaxation_and_ground_state": ["The learned potential PET-MAD, first guess at the structure, which DFT may not use (12 atoms): 18 s on 4 vCPUs (AMD EPYC).", "r²SCAN single point, 2 runs (12 atoms): 10 s (50 k-points, spin-polarised) and 25 s (243 k-points) on 4 vCPUs (Intel Xeon).", "r²SCAN relaxation (12 atoms, 50 k-points, 6 steps): 18 s on 4 vCPUs (Intel Xeon).", "r²SCAN single point with band energies (12 atoms, 50 k-points, bands at 101 k-points): 10 s on 16 vCPUs (Intel Xeon).", "r²SCAN single point with band energies (12 atoms, 50 k-points, bands at 10 k-points): 11 s on 4 vCPUs (Intel Xeon).", "Together these used 8.1 vCPU-minutes."]}}